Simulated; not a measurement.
{"formula": "HgH2SCl2", "space_group": "Cmc2_1", "property": "spin–orbit splittings at the band edges", "method": {"name": "r²SCAN with spin–orbit coupling", "program": "dft", "known_error": "In our tests on 11 semiconductors with no atom heavier than tellurium, r²SCAN's split-off energies were typically 5% under the measured ones (in Carrier and Wei, arXiv:cond-mat/0403409), while its gaps are usually too narrow, and its spin splittings have had only one test against measurement (Sakano et al., arXiv:1205.3005)."}, "notes": ["The bands, and so the gap, were made self-consistent with spin–orbit coupling, with no atom moved.", "Coordinates of k are in the reciprocal axes of the conventional cell.", "The remaining notes are on the crystal's structure and ground state.", "The gap in r²SCAN+rVV10 is typically 20 to 30% too narrow, by our tests."], "values": {"r²SCAN_gap_without_the_coupling_eV": 2.81, "r²SCAN_gap_with_the_coupling_eV": 2.79, "valence_top_at": "zone-boundary point k = (1, 0, 0)", "conduction_bottom_at": "Γ", "valence_spin_splitting_meV": 0, "valence_spin_splitting_coefficient_α_eV_Å": 0.06, "conduction_spin_splitting_meV": 0, "conduction_spin_splitting_coefficient_α_eV_Å": "under 0.05"}, "structure": {"cell": {"a": 10.052, "b": 7.143, "c": 6.286}, "sites": [["Hg", "4a", 0, 0.1508, 0], ["H", "8b", 0.098, 0.298, 0.4187], ["S", "4a", 0, 0.3801, 0.3014], ["Cl", "8b", 0.171, 0.1133, 0.7004]], "relaxed_in": "r²SCAN+rVV10", "starting_structure": "a calculated one from the Alexandria database"}, "ground_state": {"method": "r²SCAN+rVV10", "program": "dft", "energy_above_hull_meV_per_atom": 28, "magnetic_order": "none"}, "notes_on_the_results": {"notes": ["Without the coupling, neither edge is a threefold level that lies clear of the other bands, so no split-off energy is given.", "Spins at the valence edge: the band's two branches lie within 1 meV of each other. Near the zone-boundary point k = (1, 0, 0) they part by 2αk, with a linear coefficient α of 0.06 eV Å along [1 0 0] and next to nothing across it. The spins keep mostly to one axis, along [0 1 0]. Their component along it makes up 93% of their squared length, with each direction of k weighted by its splitting squared. Rashba's pattern makes up 75% of the spins' squared length, with the same weights.", "Spins at the conduction edge: the band's two branches lie within 1 meV of each other. Near Γ they have no splitting that is linear in k, or one with a coefficient under 0.05 eV Å. The fit gives about 0.008, which is too small to be resolved here."]}, "run_times": {"this_property": ["r²SCAN single point, 2 runs (12 atoms): 12 s (48 k-points) and 18 s (180 k-points) on 4 vCPUs (Intel Xeon).", "r²SCAN single point with band energies, 3 runs (12 atoms, 48 k-points): from 11 s (bands at 7 k-points) to 24 s (bands at 70 k-points) on 4 vCPUs (Intel Xeon), summing to 48 s.", "r²SCAN+SOC single point with band energies (12 atoms, 48 k-points, with a search for the band edges over many further k-points): 36 s on 16 vCPUs (Intel Xeon).", "Together these used 15 vCPU-minutes."]}}